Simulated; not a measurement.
{"formula": "Mg4RhAg3", "space_group": "P4/mmm", "property": "relaxed structure and formation energy", "method": {"name": "r²SCAN", "program": "dft", "known_error": "On alloys and other crystals with few anions or none in our tests, it missed measured formation enthalpies by 0.05 eV per atom and volumes by 1.5% on average. Its competing phases and elements may have used one too. Put on one zero, their energies agreed within 0.13 meV per atom in nine of ten, but about one magnetic run in fifty ended in another state."}, "notes": ["A learned potential took the relaxation's first steps, and DFT finished it. No distortion of lower symmetry was looked for, except any that an order of spins or orbitals brings, so the crystal may be unstable against one.", "The hull is built from a list of measured and predicted phases of these elements, in the same method. Most of those were relaxed by a learned potential and then loosely by DFT, which in a few left the potential's cell as it was.", "In our tests the cohesive energies of 22 transition metals missed by 0.4 eV per atom on average, and a compound carries its elements' errors in proportion.", "The states at the Fermi level are averaged over about 0.1 eV.", "A label such as Mg1 counts that element's sites, in the structure's order.", "The formation energy is relative to hcp Mg, fcc Rh and fcc Ag.", "Our list of phases has no other structure of this formula, so none was compared."], "values": {"formation_energy_eV_per_atom": -0.295, "energy_above_hull_meV_per_atom": 1, "cohesive_energy_eV_per_atom": 2.91, "band_gap_eV": 0.0, "states_at_fermi_level_per_eV_per_atom": 0.28, "unenhanced_sommerfeld_coefficient_mJ_per_K2_per_mol_of_atoms": 0.65, "density_g_per_cm3": 6.35, "volume_Å3_per_atom": 17.13, "magnetic_order": "none", "dimensions_of_bonding": 3, "is_polar": false, "nearest_neighbours_Å": {"Mg–Rh": 2.69, "Mg–Ag": 2.85}, "neighbours": {"Mg1": "4 Rh at 2.69 Å, 4 Ag at 2.86 Å and 5 Mg (1 at 2.87 and 4 at 3.22 Å)", "Mg2": "8 Ag (4 at 2.85 and 4 at 2.86 Å) and 4 Mg at 3.22 Å", "Rh": "8 Mg at 2.69 Å and 2 Ag at 3.16 Å", "Ag1": "8 Mg at 2.85 Å and 4 Ag at 3.22 Å", "Ag2": "8 Mg at 2.86 Å, 1 Rh at 3.16 Å and 4 Ag at 3.22 Å"}, "shortest_distances_of_other_pairs_Å": {"Rh–Rh": 3.22}, "lowest_mixture_of_other_formulas": [{"formula": "MgAg", "space_group": "Pm-3m", "share_of_atoms": 0.5, "formation_energy_eV_per_atom": -0.211, "structure_is_from": "the Materials Project"}, {"formula": "Mg2RhAg", "space_group": "P4/mmm", "share_of_atoms": 0.5, "formation_energy_eV_per_atom": -0.382, "structure_is_from": "OQMD"}], "energy_above_that_mixture_meV_per_atom": 1}, "structure": {"cell": {"a": 3.218, "c": 13.234}, "sites": [["Mg", "2g", 0, 0, 0.1084], ["Mg", "2g", 0, 0, 0.3701], ["Rh", "1c", 0.5, 0.5, 0], ["Ag", "1d", 0.5, 0.5, 0.5], ["Ag", "2h", 0.5, 0.5, 0.2389]], "relaxed_in": "r²SCAN", "before_relaxation": {"source": "a calculated one from the Alexandria database", "space_group": "P4/mmm", "cell": {"a": 3.271, "c": 13.143}, "sites": [["Mg", "2g", 0, 0, 0.1095], ["Mg", "2g", 0, 0, 0.3711], ["Rh", "1c", 0.5, 0.5, 0], ["Ag", "1d", 0.5, 0.5, 0.5], ["Ag", "2h", 0.5, 0.5, 0.2406]]}}, "notes_on_the_results": {"notes": ["The relaxed crystal is itself among the listed phases, one from Alexandria.", "No lower state came from starting with parallel or opposed spins."]}, "run_times": {"relaxation_and_ground_state": ["The learned potential PET-MAD, first guess at the structure, which DFT may not use (8 atoms): 13 s on 4 vCPUs (AMD EPYC).", "r²SCAN single point, 9 runs: from 7 s (8 atoms, 256 k-points, light settings) to 26 s (16 atoms, 128 k-points, spin-polarised, light settings) on 4 vCPUs (AMD EPYC), summing to 2.4 min.", "r²SCAN single point (16 atoms, 128 k-points, spin-polarised, light settings): 13 s on 16 vCPUs (AMD EPYC).", "r²SCAN relaxation (8 atoms, 256 k-points, 5 steps): 16 s on 4 vCPUs (AMD EPYC).", "r²SCAN single point with band energies (8 atoms, 288 k-points, bands at 175 k-points): 16 s on 4 vCPUs (AMD EPYC).", "Together these used 16 vCPU-minutes."]}}